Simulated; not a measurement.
{"formula": "Hf4In3", "space_group": "P6/mmm", "property": "relaxed structure and formation energy", "method": {"name": "r²SCAN", "program": "dft", "known_error": "On alloys and other crystals with few anions or none in our tests, it missed measured formation enthalpies by 0.05 eV per atom and volumes by 1.5% on average. Its competing phases and elements may have used any of our builds. Put on one zero, their energies agreed within 0.13 meV per atom in nine of ten, but about one magnetic run in fifty ended in another state."}, "notes": ["A learned potential took the relaxation's first steps, and DFT finished it. No distortion of lower symmetry was looked for, except any that an order of spins or orbitals brings, so the crystal may be unstable against one.", "The values with spin–orbit coupling rest on a further run, with no atom moved. All the others leave it out.", "The hull is built from a list of measured and predicted phases of these elements, in the same method. Most of those were relaxed by a learned potential and then loosely by DFT, which in a few left the potential's cell as it was.", "In our tests the cohesive energies of 22 transition metals missed by 0.4 eV per atom on average, and a compound carries its elements' errors in proportion.", "The states at the Fermi level are averaged over about 0.1 eV.", "A label such as Hf1 counts that element's sites, in the structure's order.", "The formation energy is relative to hcp Hf and tetragonal In.", "Our list of phases has no other structure of this formula, so none was compared."], "values": {"formation_energy_eV_per_atom": -0.22, "energy_above_hull_meV_per_atom": 22, "cohesive_energy_eV_per_atom": 4.88, "band_gap_eV": 0.0, "states_at_fermi_level_per_eV_per_atom": 0.28, "unenhanced_sommerfeld_coefficient_mJ_per_K2_per_mol_of_atoms": 0.66, "density_g_per_cm3": 11.67, "volume_Å3_per_atom": 21.52, "magnetic_order": "none", "formation_energy_with_spin_orbit_eV_per_atom": -0.222, "band_gap_with_spin_orbit_eV": 0.0, "states_at_fermi_level_with_spin_orbit_per_eV_per_atom": 0.29, "dimensions_of_bonding": 3, "is_polar": false, "nearest_neighbours_Å": {"Hf–Hf": 2.6, "In–In": 2.81, "Hf–In": 3.16}, "neighbours": {"Hf1": "6 In at 3.20 Å and 9 Hf (3 at 3.24 and 6 at 3.50 Å)", "Hf2": "8 Hf (1 at 2.60, 1 at 2.90 and 6 at 3.50 Å) and 6 In at 3.16 Å", "In": "4 In at 2.81 Å and 8 Hf (4 at 3.16 and 4 at 3.20 Å) [icosahedron]"}, "lowest_mixture_of_other_formulas": [{"formula": "Hf5In3", "space_group": "P4/mmm", "share_of_atoms": 0.571, "formation_energy_eV_per_atom": -0.231, "structure_is_from": "Alexandria"}, {"formula": "HfIn", "space_group": "P4/mmm", "share_of_atoms": 0.429, "formation_energy_eV_per_atom": -0.257, "structure_is_by_analogy": true}], "energy_above_that_mixture_meV_per_atom": 22}, "structure": {"cell": {"a": 5.62, "c": 5.507}, "sites": [["Hf", "2c", "1/3", "2/3", 0], ["Hf", "2e", 0, 0, 0.2364], ["In", "3g", 0.5, 0, 0.5]], "relaxed_in": "r²SCAN", "before_relaxation": {"source": "a calculated one from the Alexandria database", "space_group": "P6/mmm", "cell": {"a": 5.645, "c": 5.534}, "sites": [["Hf", "2c", "1/3", "2/3", 0], ["Hf", "2e", 0, 0, 0.237], ["In", "3g", 0.5, 0, 0.5]]}}, "notes_on_the_results": {"notes": ["The relaxed crystal is itself among the listed phases, one built by analogy with a form of Hf₄Al₃.", "No lower state came from starting with parallel spins."]}, "run_times": {"relaxation_and_ground_state": ["The learned potential PET-MAD, first guess at the structure, which DFT may not use (7 atoms): 10 s on 4 vCPUs (AMD EPYC).", "r²SCAN single point, 5 runs (7 atoms): from 8 s (7×7×7 k-mesh, light settings) to 17 s (7×7×7 k-mesh, spin-polarised, light settings) on 4 vCPUs (AMD EPYC), summing to 68 s.", "r²SCAN relaxation (7 atoms, 7×7×7 k-mesh, 5 steps): 16 s on 4 vCPUs (AMD EPYC).", "r²SCAN relaxation (7 atoms, 9×9×9 k-mesh, 4 steps): 10 s on 16 vCPUs (AMD EPYC).", "r²SCAN single point with band energies (7 atoms, 7×7×7 k-mesh, bands at 133 k-points): 20 s on 4 vCPUs (AMD EPYC).", "r²SCAN single point with density of states (7 atoms, 150 k-points, 1,200-point k-mesh for the density of states): 15 s on 4 vCPUs (AMD EPYC).", "r²SCAN+SOC single point with density of states (7 atoms, 150 k-points, 1,200-point k-mesh for the density of states): 15 s on 16 vCPUs (AMD EPYC).", "Together these used 15 vCPU-minutes."]}}